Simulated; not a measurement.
{"formula": "Ta4NbMn5", "space_group": "P4/mmm", "property": "relaxed structure and formation energy", "method": {"name": "r²SCAN", "program": "our DFT code", "known_error": "On alloys and other crystals with few anions or none in our tests, it missed measured formation enthalpies by 0.05 eV per atom and volumes by 1.5% on average. Its competing phases and elements may have used any of our builds. Put on one zero, their energies agreed within 0.13 meV per atom in nine of ten, but about one magnetic run in fifty ended in another state."}, "notes": ["A learned potential took the relaxation's first steps, and DFT finished it. No distortion of lower symmetry was looked for, except any that an order of spins or orbitals brings, so the crystal may be unstable against one.", "The values with spin–orbit coupling rest on a further run, with no atom moved. All the others leave it out. In our tests on six compounds, our DFT code and VASP differed by 0.01 eV per atom on average in the coupling's effect on the formation energy.", "The hull is built from a list of measured and predicted phases of these elements, in the same method. Most of those were relaxed by a learned potential and then loosely by DFT, which in a few left the potential's cell as it was.", "In our tests the cohesive energies of 22 transition metals missed by 0.4 eV per atom on average, and a compound carries its elements' errors in proportion.", "The states at the Fermi level are averaged over about 0.1 eV.", "A label such as Ta1 counts that element's sites, in the structure's order.", "The formation energy is relative to bcc Ta, bcc Nb and antiferromagnetic δ-Mn (lower in r²SCAN than its usual form).", "Our list of phases has no other structure of this formula, so none was compared."], "structure": {"cell": {"a": 3.046, "c": 15.233}, "sites": [["Ta", "2g", 0, 0, 0.2002], ["Ta", "2g", 0, 0, 0.4001], ["Nb", "1a", 0, 0, 0], ["Mn", "1d", 0.5, 0.5, 0.5], ["Mn", "2h", 0.5, 0.5, 0.1003], ["Mn", "2h", 0.5, 0.5, 0.3002]], "relaxed_in": "r²SCAN", "before_relaxation": {"source": "a calculated one from the Open Quantum Materials Database", "space_group": "P4/mmm", "cell": {"a": 3.054, "c": 15.277}, "sites": [["Ta", "2g", 0, 0, 0.2002], ["Ta", "2g", 0, 0, 0.4001], ["Nb", "1a", 0, 0, 0], ["Mn", "1d", 0.5, 0.5, 0.5], ["Mn", "2h", 0.5, 0.5, 0.1005], ["Mn", "2h", 0.5, 0.5, 0.3002]]}}, "values": {"formation_energy_eV_per_atom": -0.1, "energy_above_hull_meV_per_atom": 10, "cohesive_energy_eV_per_atom": 5.54, "band_gap_eV": 0.0, "states_at_fermi_level_per_eV_per_atom": 0.23, "unenhanced_sommerfeld_coefficient_mJ_per_K2_per_mol_of_atoms": 0.55, "density_g_per_cm3": 12.82, "volume_Å3_per_atom": 14.13, "magnetic_order": "none", "formation_energy_with_spin_orbit_eV_per_atom": -0.112, "band_gap_with_spin_orbit_eV": 0.0, "states_at_fermi_level_with_spin_orbit_per_eV_per_atom": 0.22, "dimensions_of_bonding": 3, "is_polar": false, "nearest_neighbours_Å": {"Nb–Mn": 2.64, "Ta–Mn": 2.64}, "neighbours": {"Ta1": "8 Mn at 2.64 Å, 5 Ta (1 at 3.04 and 4 at 3.05 Å) and 1 Nb at 3.05 Å", "Ta2": "8 Mn at 2.64 Å and 6 Ta (2 at 3.04 and 4 at 3.05 Å)", "Nb": "8 Mn at 2.64 Å, 4 Nb at 3.05 Å and 2 Ta at 3.05 Å", "Mn1": "8 Ta at 2.64 Å and 6 Mn (2 at 3.04 and 4 at 3.05 Å)", "Mn2": "4 Ta at 2.64 Å, 4 Nb at 2.64 Å and 6 Mn (1 at 3.04, 4 at 3.05 and 1 at 3.06 Å)", "Mn3": "8 Ta at 2.64 Å and 6 Mn (2 at 3.04 and 4 at 3.05 Å)"}, "lowest_mixture_of_other_formulas": [{"formula": "TaMn", "space_group": "Pm-3m", "share_of_atoms": 0.8, "formation_energy_eV_per_atom": -0.131, "structure_is_by_analogy": true}, {"formula": "NbMn2", "space_group": "Ama2", "share_of_atoms": 0.15, "formation_energy_eV_per_atom": -0.037}, {"formula": "Nb", "share_of_atoms": 0.05}], "energy_above_that_mixture_meV_per_atom": 10}, "notes_on_the_results": {"notes": ["The relaxed crystal is itself among the listed phases, one from OQMD.", "No lower state came from starting with parallel or opposed spins.", "Its electrons could fill whole bands, but these overlap the next by at least 1.47 eV."]}, "run_times": {"relaxation_and_ground_state": ["The learned potential PET-OMat, first guess at the structure, which DFT may not use (10 atoms): 12 s on 4 vCPUs (AMD EPYC).", "Our DFT code, r²SCAN single point, 12 runs (10 atoms): from 9 s (256 k-points, light settings) to 26 s (256 k-points, spin-polarised, light settings) on 4 vCPUs (AMD EPYC), summing to 3.6 min.", "Our DFT code, r²SCAN single point, 7 runs (20 atoms, 128 k-points, spin-polarised, light settings): 13 to 18 s each on 16 vCPUs (AMD EPYC), summing to 1.8 min.", "Our DFT code, r²SCAN relaxation (10 atoms, 288 k-points, 5 steps): 18 s on 4 vCPUs (AMD EPYC).", "Our DFT code, r²SCAN relaxation, 2 runs (10 atoms, 256 k-points, spin-polarised, 8 steps): 16 to 20 s each on 16 vCPUs (AMD EPYC).", "Our DFT code, r²SCAN single point (10 atoms, 256 k-points, spin-polarised, light settings): 60 s on 4 vCPUs (AMD EPYC).", "Our DFT code, r²SCAN single point with band energies (10 atoms, 324 k-points, bands at 162 k-points): 10 s on 16 vCPUs (AMD EPYC).", "Our DFT code, r²SCAN single point with density of states (10 atoms, 162 k-points, 1,296-point k-mesh for the density of states): 20 s on 4 vCPUs (AMD EPYC).", "Our DFT code, r²SCAN+SOC single point with density of states (10 atoms, 162 k-points, 1,296-point k-mesh for the density of states): 23 s on 16 vCPUs (AMD EPYC).", "Together these used 68 vCPU-minutes."]}}